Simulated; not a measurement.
{"formula": "Mg6PdZn5", "space_group": "P2/m", "property": "relaxed structure and formation energy", "method": {"name": "r²SCAN", "program": "dft", "known_error": "On alloys and other crystals with few anions or none in our tests, it missed measured formation enthalpies by 0.05 eV per atom and volumes by 1.5% on average. Its competing phases and elements may have used any of our builds. Put on one zero, their energies agreed within 0.13 meV per atom in nine of ten, but about one magnetic run in fifty ended in another state."}, "notes": ["The hull is built from a list of measured and predicted phases of these elements, in the same method. Most of those were relaxed by a learned potential and then loosely by DFT, which in a few left the potential's cell as it was.", "In our tests the cohesive energies of 22 transition metals missed by 0.4 eV per atom on average, and a compound carries its elements' errors in proportion.", "The states at the Fermi level are averaged over about 0.1 eV.", "A label such as Mg1 counts that element's sites, in the structure's order.", "The formation energy is relative to hcp Mg, fcc Pd (ferromagnetic in r²SCAN, unlike the real metal; the moments lower that metal by about 10 meV per Pd atom) and hcp Zn.", "Our list of phases has no other structure of this formula, so none was compared."], "values": {"formation_energy_eV_per_atom": -0.196, "energy_above_hull_meV_per_atom": 52, "cohesive_energy_eV_per_atom": 2.01, "band_gap_eV": 0.0, "states_at_fermi_level_per_eV_per_atom": 0.28, "unenhanced_sommerfeld_coefficient_mJ_per_K2_per_mol_of_atoms": 0.66, "density_g_per_cm3": 4.72, "volume_Å3_per_atom": 16.97, "magnetic_order": "none", "dimensions_of_bonding": 3, "is_polar": false, "nearest_neighbours_Å": {"Mg–Pd": 2.75, "Mg–Zn": 2.75}, "neighbours": {"Mg1": "6 Zn (2 at 2.79, 2 at 2.83 and 2 at 2.87 Å), 2 Pd at 2.80 Å and 4 Mg (1 at 3.10, 2 at 3.11 and 1 at 3.21 Å)", "Mg2": "1 Pd at 2.75 Å, 7 Zn at 2.75 to 2.86 Å and 4 Mg (1 at 3.10, 2 at 3.11 and 1 at 3.21 Å)", "Pd": "8 Mg (4 at 2.75 and 4 at 2.80 Å) and 4 Zn (2 at 3.10 and 2 at 3.15 Å)", "Zn1": "8 Mg (4 at 2.78 and 4 at 2.83 Å), 2 Pd at 3.15 Å and 2 Zn at 3.15 Å", "Zn2": "8 Mg at 2.75 to 2.85 Å, 3 Zn (1 at 2.97 and 2 at 3.15 Å) and 1 Pd at 3.10 Å", "Zn3": "8 Mg at 2.80 to 2.87 Å and 4 Zn (1 at 2.91 and 3 at 3.15 Å)"}, "lowest_mixture_of_other_formulas": [{"formula": "MgZn2", "space_group": "P6_3/mmc", "share_of_atoms": 0.5, "formation_energy_eV_per_atom": -0.165, "structure_is_from": "the Materials Project"}, {"formula": "Mg4PdZn", "space_group": "I422", "share_of_atoms": 0.5, "formation_energy_eV_per_atom": -0.331, "structure_is_from": "Alexandria"}], "energy_above_that_mixture_meV_per_atom": 52}, "structure": {"cell": {"a": 4.665, "b": 6.307, "c": 7.329, "beta": 109.16}, "sites": [["Mg", "2i", 0, 0.2458, 0], ["Mg", "4o", 0.3757, 0.2459, 0.6728], ["Pd", "1d", 0.5, 0, 0], ["Zn", "1e", 0.5, 0.5, 0], ["Zn", "2m", 0.1153, 0, 0.3334], ["Zn", "2n", 0.1236, 0.5, 0.3417]], "relaxed_in": "r²SCAN", "before_relaxation": {"source": "a calculated one from the Alexandria database", "space_group": "P2/m", "cell": {"a": 4.776, "b": 6.293, "c": 7.411, "beta": 108.73}, "sites": [["Mg", "2i", 0, 0.2433, 0], ["Mg", "4o", 0.3874, 0.2447, 0.6749], ["Pd", "1d", 0.5, 0, 0], ["Zn", "1e", 0.5, 0.5, 0], ["Zn", "2m", 0.1051, 0, 0.3368], ["Zn", "2n", 0.1147, 0.5, 0.3429]]}}, "notes_on_the_results": {"notes": ["DFT reaches this structure both by itself and after a learned potential has taken the relaxation's first steps. No distortion of lower symmetry was looked for, except any that an order of spins or orbitals brings, so the crystal may be unstable against one.", "No lower state came from starting with parallel spins."]}, "run_times": {"relaxation_and_ground_state": ["The learned potential PET-MAD, first guess at the structure, which DFT may not use (12 atoms): 13 s on 4 vCPUs (AMD EPYC).", "r²SCAN single point, 3 runs (12 atoms): from 14 s (48 k-points, spin-polarised) to 14 s (162 k-points, light settings) on 4 vCPUs (AMD EPYC), summing to 42 s.", "r²SCAN single point, 3 runs (12 atoms): from 11 s (162 k-points, spin-polarised, light settings) to 12 s (440 k-points) on 16 vCPUs (AMD EPYC), summing to 34 s.", "r²SCAN relaxation, 3 runs (12 atoms): from 8 s (72 k-points, 4 steps) to 29 s (440 k-points, 7 steps) on 16 vCPUs (AMD EPYC), summing to 59 s.", "r²SCAN single point with band energies (12 atoms, 216 k-points, bands at 320 k-points): 11 s on 16 vCPUs (AMD EPYC).", "Together these used 31 vCPU-minutes."]}}